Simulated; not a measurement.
{"formula": "GdTaO4", "space_group": "Cmc2_1", "property": "relaxed structure and formation energy", "method": {"name": "r²SCAN", "program": "our DFT code", "known_error": "On oxides and halides in our tests, it missed measured formation enthalpies by 0.07 eV per atom and volumes by 1% on average. Its competing phases and elements may have used one too. Put on one zero, their energies agreed within 0.13 meV per atom in nine of ten, but about one magnetic run in fifty ended in another state."}, "notes": ["A learned potential took the relaxation's first steps, and DFT finished it. No distortion of lower symmetry was looked for, except any that an order of spins or orbitals brings, so the crystal may be unstable against one.", "The values with spin–orbit coupling rest on a further run, with no atom moved and the spins started along c. All the others leave it out.", "The hull is built from a list of measured and predicted phases of these elements, in the same method. Most of those were relaxed by a learned potential and then loosely by DFT, which in a few left the potential's cell as it was.", "In our tests the cohesive energies of 22 transition metals missed by 0.4 eV per atom on average, and a compound carries its elements' errors in proportion.", "A label such as O1 counts that element's sites, in the structure's order.", "The formation energy is relative to ferromagnetic hcp Gd, bcc Ta and O₂ molecules.", "In a wide-gap oxide of Ti, V, Nb, Ta, Mo or W, the gap in r²SCAN is typically 0 to 15% below the measured edge of absorption, by our tests.", "r²SCAN can choose the wrong magnetic order, or give one to a crystal that really has none."], "values": {"formation_energy_eV_per_atom": -3.442, "energy_above_hull_meV_per_atom": 70, "cohesive_energy_eV_per_atom": 7.33, "band_gap_eV": 3.99, "gap_is_direct": false, "least_direct_gap_eV": 4.26, "density_g_per_cm3": 8.42, "volume_Å3_per_atom": 13.22, "magnetic_order": "antiferromagnetic", "kind_of_order_is_decided_in_this_method": true, "net_moment_μB_per_formula_unit": 0.0, "formation_energy_with_spin_orbit_eV_per_atom": -3.439, "band_gap_with_spin_orbit_eV": 3.94, "dimensions_of_bonding": 3, "is_polar": true, "nearest_neighbours_Å": {"Ta–O": 1.88, "Gd–O": 2.26}, "neighbours": {"Gd": "9 O (7 at 2.26 to 2.56 and 2 at 3.13 Å) [1 more O at 3.57 Å]", "Ta": "6 O at 1.88 to 2.10 Å [TaO₆ octahedron, uneven bonds, angles 80 to 102°]", "O1": "2 Ta at 1.96 Å (162° apart) and 1 Gd at 2.56 Å", "O2": "1 Ta at 2.10 Å and 3 Gd (1 at 2.26 and 2 at 2.31 Å)", "O3": "1 Ta at 1.92 Å and 3 Gd (2 at 2.50 and 1 at 2.51 Å)", "O4": "2 Ta at 1.88 and 2.06 Å (142° apart) and 2 Gd at 3.13 Å"}, "shortest_distances_of_other_pairs_Å": {"Gd–Ta": 3.43, "Ta–Ta": 3.73, "Gd–Gd": 3.85}, "lowest_mixture_of_other_formulas": [{"formula": "GdTa3O9", "space_group": "P2_1/m", "share_of_atoms": 0.542, "formation_energy_eV_per_atom": -3.294, "structure_is_from": "the Materials Project"}, {"formula": "Gd3TaO7", "space_group": "C222_1", "share_of_atoms": 0.458, "formation_energy_eV_per_atom": -3.632, "structure_is_from": "the Materials Project"}], "energy_above_that_mixture_meV_per_atom": 7}, "measured": ["Measured on GdTaO4 (C2/c): saturation moment per atom 1.147 μB (powder, saturating magnetisation at 2 K and 9 T).", "Measured on GdTaO4 (P2/c): volume 12.61 Å³/atom (diffraction)."], "structure": {"cell": {"a": 3.88, "b": 14.958, "c": 5.468}, "sites": [["Gd", "4a", 0, 0.1865, 0], ["Ta", "4a", 0, 0.4152, 0.0564], ["O", "4a", 0, 0.0949, 0.6039], ["O", "4a", 0, 0.2995, 0.2739], ["O", "4a", 0, 0.3341, 0.7835], ["O", "4a", 0, 0.473, 0.398]], "relaxed_in": "r²SCAN", "before_relaxation": {"source": "a calculated one from the Alexandria database", "space_group": "Cmc2_1", "cell": {"a": 3.905, "b": 15.318, "c": 5.513}, "sites": [["Gd", "4a", 0, 0.1912, 0], ["Ta", "4a", 0, 0.4152, 0.0566], ["O", "4a", 0, 0.0966, 0.606], ["O", "4a", 0, 0.3007, 0.2773], ["O", "4a", 0, 0.3327, 0.7848], ["O", "4a", 0, 0.4777, 0.3866]]}}, "repeats": [{"of": "relaxation and ground state", "report": ["VASP relaxed GdTaO₄ again in r²SCAN, from our DFT code's structure but with its own starting spins, with VASP's own PAW files and energies of the elements. Our DFT code's values are in brackets.", "It has space group Cmc2_1, with a = 3.882 Å (3.880 Å), b = 14.958 Å (14.958 Å), c = 5.465 Å (5.468 Å), and no atom shifted by more than 0.004 Å within the cell.", "Formation energy: −3.450 eV per atom (−3.442).", "Volume: 13.22 Å³ per atom (13.22).", "Gap: 3.88 eV (3.99).", "Net moment: 7.00 μB per formula unit (0.00).", "Largest site moment: 6.85 μB (6.85).", "Magnetism: undecided, since the lowest states are too close to rank with confidence. One has opposed spins and no net moment, and the results here are for another, which is ferromagnetic, with a net moment of 7.00 μB per formula unit (μ₀M = 1.028 T). The moments within atomic spheres, whose radii are about 0.4 of each atom's shortest bond and so grow with it, are Gd 6.85 μB.", "No state is clearly lower than this one, of those found from eight collinear starts. On the structure relaxed from parallel spins, rougher runs with fewer k-points give the states these energies in meV per Gd, by the share of Gd–Gd pairs that are opposed: half at 3.85 Å and all at 6.21 Å, −4.9; half at 3.85 Å and none at 6.21 Å, −4.9; all at 3.85 Å and none at 6.21 Å, −1.9; all at 3.85 Å and all at 6.21 Å, −1.0; parallel, 0. With the full k-points, and relaxed only where that promised a gain, the best other state lies 1.0 meV per Gd lower. That is within these runs' error, and here parallel spins are shown. The gap depends on the order: in r²SCAN and on the same k-points, the other state, with opposed spins and no net moment, has a gap that is 0.10 eV wider. The list leaves out further states, from −0.9 up."], "run_times": {"this_calculation": ["The learned potential PET-OMat, finite-difference Hessian to precondition DFT's relaxation (12 atoms): 15 s on 4 vCPUs (AMD EPYC)."]}}], "notes_on_the_results": {"notes": ["Through its 9 O, Gd shares faces with 2 Gd and 2 Ta, edges with 4 Gd and 1 Ta, and corners with 4 Ta. Through its 6 O, Ta shares faces with 2 Gd, an edge with 1 Gd, and corners with 4 Gd and 4 Ta (Ta–O–Ta 142 to 162°).", "The crystal lies 70 meV per atom above another structure of this formula, one from the Materials Project in space group P2/c. That structure has a formation energy of −3.512 eV per atom and 12.6 Å³ per atom, and is listed with 12 atoms in its primitive cell. On its own mesh of k-points, that structure's gap is 4.5 eV in r²SCAN (a full calculation may find another magnetic order, and a gap that differs by about 1 eV). The Materials Project or the COD lists a sample in that space group.", "The band gap is indirect, from a point near k = (0.48, 0.73, 0.32) to Γ. The least direct gap lies at a point near k = (0, 0, 0.13). Here k is in the reciprocal axes of the conventional cell."]}, "run_times": {"relaxation_and_ground_state": ["The learned potential PET-OMat, first guess at the structure, which DFT may not use (12 atoms): 9 s on 4 vCPUs (AMD EPYC).", "Our DFT code, r²SCAN single point, 7 runs (spin-polarised): from 13 s (12 atoms, 60 k-points, light settings) to 26 s (24 atoms, 30 k-points, light settings) on 4 vCPUs (AMD EPYC), summing to 2.0 min.", "Our DFT code, r²SCAN single point, 6 runs (spin-polarised): from 11 s (24 atoms, 36 k-points, light settings) to 18 s (12 atoms, 288 k-points) on 16 vCPUs (AMD EPYC), summing to 92 s.", "Our DFT code, r²SCAN relaxation (12 atoms, 60 k-points, spin-polarised, 8 steps): 22 s on 16 vCPUs (AMD EPYC).", "Our DFT code, r²SCAN single point with band energies, 4 runs (12 atoms, 288 k-points, spin-polarised): from 19 s (bands at 10 k-points) to 32 s (bands at 133 k-points) on 16 vCPUs (AMD EPYC), summing to 93 s.", "Our DFT code, r²SCAN single point with band energies (12 atoms, 48 k-points, bands at 17 k-points, spin-polarised): 18 s on 4 vCPUs (AMD EPYC).", "Our DFT code, r²SCAN+SOC single point with band energies (12 atoms, 48 k-points, bands at 17 k-points): 63 s on 16 vCPUs (AMD EPYC).", "Together these used 82 vCPU-minutes."]}}